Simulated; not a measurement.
{"formula": "RuPt4", "space_group": "I4/m", "property": "plasma frequency and Fermi velocity", "method": {"name": "r²SCAN", "program": "The DFT code and BoltzTraP2 26.3.1", "known_error": "In our tests on 28 metals, its plasma frequencies missed the measured ones by 13% in the median and were mostly too high, most of all in the magnets Fe and FeSn, at 1.7 and 2.6 times the measured."}, "notes": ["BoltzTraP2 interpolated the bands from 3162 irreducible k-points. The sums over the Fermi surface are at 300 K, without spin–orbit coupling. The plasma frequency is Drude's, unscreened. All electrons are taken to have one mean free path λ, which isn't calculated. Correlations that make electrons heavier are left out.", "These are the figures of the magnetic order that is given, and can change much with that order.", "The remaining notes are on the crystal's structure and ground state.", "The magnetic orders were compared without spin–orbit coupling, which is strong on Ru, and can change which is lowest."], "caution": "The crystal's structure or ground state is in some doubt; see the notes after the results.", "structure": {"cell": {"a": 6.185, "c": 3.9}, "sites": [["Ru", "2a", 0, 0, 0], ["Pt", "8h", 0.2029, 0.3979, 0]], "relaxed_in": "r²SCAN", "starting_structure": "a calculated one from the Alexandria database"}, "values": {"plasma_frequency_eV": 5.32, "rms_fermi_velocity_1e5_m_per_s": 3.63, "resistivity_times_mean_free_path_1e-16_ohm_m2": 7.18, "lowest_plasma_frequency_eV": 5.23, "highest_plasma_frequency_eV": 5.48, "resistivity_times_mean_free_path_along_best_axis_1e-16_ohm_m2": 6.68, "resistivity_times_mean_free_path_along_worst_axis_1e-16_ohm_m2": 7.45, "spin_polarisation_of_current_percent": 9}, "ground_state": {"method": "r²SCAN", "program": "dft", "energy_above_hull_meV_per_atom": 21, "magnetic_order": "ferromagnetic", "kind_of_order_is_decided_in_this_method": false}, "notes_on_the_results": {"notes": ["The plasma frequency is 5.23 eV in the ab plane and 5.48 along c, with a root mean square of 5.32.", "The resistivity times λ is 7.45 × 10⁻¹⁶ Ω m² in the ab plane and 6.68 along c, with a harmonic mean of 7.18.", "The mean plasma frequency is 3.93 eV for the majority spin and 3.58 eV for the minority spin, which add in squares. In these sums the two spins have 0.77 and 0.45 states per eV and atom, with root-mean-square velocities of 3.38 and 4.02 × 10⁵ m/s. With one relaxation time, the current's spin polarisation is 9%, in favour of the majority spin.", "The remaining notes are on the crystal's structure and ground state.", "The magnetic order is undecided, since the lowest states are too close to rank with confidence. DFT often gives a metal weak moments that the real one lacks, so this one's may not be real."]}, "run_times": {"this_property": ["r²SCAN single point with band energies, 12 runs (5 atoms, 1,280 k-points, spin-polarised): from 8 s (bands at 320 k-points) to 22 s (bands at 632 k-points) on 16 vCPUs, summing to 2.5 min.", "BoltzTraP2, band interpolation and Boltzmann transport, 4 runs (5 atoms, 18 bands): from 10 s (168 irreducible k-points) to 78 s (3,162 irreducible k-points) on 4 vCPUs (AMD EPYC), summing to 2.1 min.", "Together these used 49 vCPU-minutes."]}}